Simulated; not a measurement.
{"material": "Re(0001) on N-ended TaN(11−21) (ε-TaN structure)", "family": "metal films on conducting carbides and nitrides", "design": {"metal": "Re(0001)", "substrate": "epsilon-TaN(11-21):N"}, "interface": "Re(0001) on N-ended TaN(11−21) (ε-TaN structure)", "metal_structure": "hcp", "model": "A clean film on a clean face, at 0 K. It is strained to a common cell with at least six of its atoms to a layer, and never to a smaller one or a multiple of that, even where the two lattices match, so it usually meets the face at many different sites. The work of adhesion is the work to part them, or twice the metal's surface energy if that is less. The contact angle follows from it by the Young–Dupré equation.", "method": "r²SCAN+rVV10 with PAW at 450 eV, in the DFT code. The learned potential PET-MAD searched for the face's reconstruction and the film's placing, and DFT relaxed the lowest that it found, with the ceramic's lower half held and the film's outer layers rigid. There is no dipole correction. Each material's crystal and surface energy, and an insulator's band edges, were calculated once beforehand, and aren't among this design's timed runs.", "check_against_measurements": {"summary": "The work of adhesion was compared with published wetting, mostly read at second hand (Samsonov 1980, Xiao 1996, Nicholas 1998, Frage 2002, and others). Nearly all is of liquid drops, whose works were divided by 0.78, the median ratio of the liquids' measured tensions to the calculated surface energies. Only six pairs on these crystals were scored, too few for a verdict. Changes between Ag, Cu, Co and Ni on TiN were 0.89 J/m² off, against 1.68 for predicting none. The one change of substrate was 2.7 J/m² off, against a single doubtful angle for Co on ZrN, so the least change is supported only for a change of metal. On TiN and TiC, Ag, Cu, Co and Sn came out 0.5 to 1.2 J/m² too high. Pairs that reacted in the laboratory or were disputed were left out, though some are allowed here, such as Co on TiC. The angle was not scored, and the height is unchecked. Those six are all on the rock salt structure. Two that were found later, Cu on Mo₂C and Ag on Ti₂SnC, were missed by 0.1 and 0.2 J/m². The second was calculated to wet fully, so its value is just twice silver's surface energy. The other structures are unchecked, as are films of Sb, Bi and compounds.", "properties": {"work of adhesion": {"bar": "missed, with an error in a change of 1.30 J/m² where at most 0.45 was allowed, on 4 independent changes where 8 were needed", "least_change_taken_as_resolved": "1.5 J/m²"}}}, "warnings": ["This face's ending names its highest atoms, or an ionic crystal's highest cation, which needn't make up its whole outer plane."], "work_of_adhesion_J_per_m2": 3.77, "work_to_part_J_per_m2": 3.77, "work_to_part_before_sides_relax_J_per_m2": 5.02, "work_to_part_by_PET_MAD_J_per_m2": 3.37, "given_back_as_sides_relax_J_per_m2": {"film": 0.65, "ceramic": 0.61}, "contact_angle_degrees": 80, "metal_surface_energy_J_per_m2": 3.21, "ceramic_surface_energy_mean_of_both_faces_J_per_m2": 3.29, "first_layer_above_highest_ceramic_atom_angstrom": 1.18, "first_layer_to_nearest_ceramic_atom": {"Re–Ta": {"least_angstrom": 2.53, "mean_angstrom": 2.87, "film_atoms": 16, "film_atoms_near_the_least": 8, "near_means_within_angstrom": 0.35}, "Re–N": {"least_angstrom": 1.97, "mean_angstrom": 2.41, "film_atoms": 16, "film_atoms_near_the_least": 11, "near_means_within_angstrom": 0.35}}, "in_the_top_angstrom_of_a_cell_of_the_bare_face": "2 N and 1 Ta", "area_angstrom2": 105.0, "film_principal_strains": [0.0611, -0.0574], "angle_as_laid_between_film_shortest_in_plane_bond_and_face_shortest_repeat_degrees": 7.9, "k_mesh": [3, 2, 1], "crystals": ["TaN is indexed in P-62m, with a = 5.189 Å, c = 2.904 Å, as DFT relaxed it. It started from the Crystallography Open Database's entry 2106407, which PET-MAD relaxed first."], "structure_relaxed_by_PET_MAD": {"cell_angstrom": [[6.792, 5.886, 0.0], [-4.255, 11.772, 0.0], [0.0, 0.0, 27.932]], "elements": ["Ta", "Ta", "Ta", "N", "N", "N", "N", "N", "N", "N", "N", "N", "Ta", "Ta", "Ta", "Ta", "Ta", "Ta", "Ta", "Ta", "Ta", "N", "N", "N", "N", "N", "N", "N", "N", "N", "Ta", "Ta", "Ta", "Ta", "Ta", "Ta", "Ta", "Ta", "Ta", "N", "N", "N", "N", "N", "N", "N", "N", "N", "Ta", "Ta", "Ta", "Ta", "Ta", "Ta", "Ta", "Ta", "Ta", "N", "N", "N", "N", "N", "N", "N", "N", "N", "Ta", "Ta", "Ta", "Ta", "Ta", "Ta", "Ta", "Ta", "Ta", "N", "N", "N", "N", "N", "N", "N", "N", "N", "Ta", "Ta", "Ta", "Ta", "Ta", "Ta", "Re", "Re", "Re", "Re", "Re", "Re", "Re", "Re", "Re", "Re", "Re", "Re", "Re", "Re", "Re", "Re", "Re", "Re", "Re", "Re", "Re", "Re", "Re", "Re", "Re", "Re", "Re", "Re", "Re", "Re", "Re", "Re", "Re", "Re", "Re", "Re", "Re", "Re", "Re", "Re", "Re", "Re", "Re", "Re", "Re", "Re", "Re", "Re", "Re", "Re", "Re", "Re", "Re", "Re", "Re", "Re", "Re", "Re", "Re", "Re", "Re", "Re", "Re", "Re"], "positions_angstrom": [[-0.205, 7.412, 13.688], [0.755, 13.08, 13.601], [5.781, 7.258, 13.769], [-2.997, 10.152, 13.627], [2.26, 4.184, 13.598], [2.904, 10.238, 13.8], [0.843, 14.811, 14.566], [-1.445, 3.339, 14.02], [-0.393, 9.324, 14.502], [-0.62, 11.626, 13.262], [4.571, 5.731, 13.165], [-1.43, 5.854, 13.347], [0.945, 10.154, 13.108], [1.812, 15.993, 13.077], [0.179, 4.331, 13.149], [3.381, 12.184, 13.082], [-2.591, 12.119, 13.12], [2.568, 6.172, 13.166], [-2.044, 9.164, 12.163], [3.1, 3.241, 12.094], [3.946, 9.173, 12.307], [0.79, 5.986, 11.862], [1.62, 11.832, 11.82], [6.762, 5.952, 11.786], [-0.256, 9.785, 11.335], [0.621, 15.669, 11.312], [-1.082, 3.9, 11.37], [3.928, 13.37, 11.376], [-2.04, 13.344, 11.397], [3.112, 7.496, 11.457], [1.04, 8.013, 11.156], [1.861, 13.882, 11.114], [0.156, 2.125, 11.155], [-1.267, 6.028, 11.154], [-0.43, 11.901, 11.122], [4.702, 6.034, 11.113], [-3.401, 10.783, 10.23], [1.7, 4.902, 10.261], [2.546, 10.787, 10.258], [-0.616, 7.573, 9.768], [0.229, 13.459, 9.768], [5.33, 7.573, 9.768], [-1.631, 11.439, 9.424], [3.47, 5.553, 9.424], [4.315, 11.439, 9.424], [2.493, 15.014, 9.424], [0.802, 3.241, 9.424], [1.648, 9.128, 9.424], [-2.7, 7.691, 9.216], [-1.855, 13.577, 9.216], [3.246, 7.691, 9.216], [-0.436, 9.653, 9.216], [0.409, 15.539, 9.216], [-1.282, 3.767, 9.216], [0.267, 6.555, 8.24], [1.113, 12.441, 8.24], [6.214, 6.555, 8.24], [-2.008, 9.183, 7.776], [3.093, 3.297, 7.776], [3.938, 9.183, 7.776], [2.9, 13.083, 7.514], [1.209, 1.311, 7.514], [2.055, 7.197, 7.514], [0.223, 10.76, 7.514], [5.324, 4.874, 7.514], [-0.622, 4.874, 7.514], [2.683, 15.224, 7.27], [0.992, 3.452, 7.27], [1.837, 9.338, 7.27], [-1.865, 11.279, 7.268], [3.236, 5.393, 7.268], [4.081, 11.279, 7.268], [-1.084, 8.114, 6.273], [-0.238, 14.0, 6.273], [4.863, 8.114, 6.273], [-3.497, 10.895, 5.946], [1.604, 5.009, 5.946], [2.45, 10.895, 5.946], [0.676, 8.833, 5.5], [1.521, 14.719, 5.5], [-0.17, 2.947, 5.5], [-2.049, 6.472, 5.503], [-1.203, 12.358, 5.503], [3.898, 6.472, 5.503], [2.627, 12.909, 5.502], [0.936, 1.137, 5.502], [1.782, 7.023, 5.502], [0.432, 11.007, 5.502], [5.533, 5.121, 5.502], [-0.413, 5.121, 5.502], [5.608, 6.982, 16.257], [2.295, 4.282, 15.616], [-0.348, 3.646, 15.779], [3.087, 6.918, 15.75], [0.617, 6.226, 15.837], [4.797, 11.978, 15.547], [3.849, 9.355, 15.461], [1.131, 8.935, 15.864], [-1.697, 8.615, 15.864], [2.146, 11.39, 15.515], [-0.622, 11.194, 15.518], [3.4, 16.688, 15.558], [2.544, 14.091, 15.719], [-0.32, 13.763, 15.961], [1.43, 1.647, 15.601], [5.036, 4.511, 15.883], [0.189, 2.282, 18.04], [3.566, 5.339, 17.892], [0.915, 4.827, 18.018], [4.204, 7.998, 18.113], [1.645, 7.429, 17.97], [-1.001, 7.083, 17.974], [5.007, 10.468, 17.797], [2.384, 10.034, 17.935], [-0.326, 9.7, 17.929], [3.181, 12.58, 17.78], [0.57, 12.134, 17.849], [-2.106, 11.908, 17.701], [3.789, 15.245, 17.973], [1.173, 14.762, 17.967], [2.717, 2.812, 18.03], [6.345, 5.462, 18.103], [5.778, 7.191, 20.207], [2.382, 4.248, 20.207], [-0.272, 3.88, 20.207], [3.124, 6.823, 20.207], [0.469, 6.455, 20.207], [4.607, 11.973, 20.207], [3.865, 9.398, 20.207], [1.211, 9.03, 20.207], [-1.444, 8.662, 20.207], [1.952, 11.605, 20.207], [-0.702, 11.238, 20.207], [3.436, 16.756, 20.207], [2.694, 14.18, 20.207], [0.04, 13.813, 20.207], [1.64, 1.673, 20.207], [5.037, 4.616, 20.207], [0.118, 2.286, 22.432], [3.514, 5.229, 22.432], [0.86, 4.861, 22.432], [4.256, 7.804, 22.432], [1.601, 7.436, 22.432], [-1.053, 7.068, 22.432], [4.997, 10.379, 22.432], [2.343, 10.011, 22.432], [-0.312, 9.643, 22.432], [3.084, 12.586, 22.432], [0.43, 12.218, 22.432], [-2.224, 11.851, 22.432], [3.826, 15.162, 22.432], [1.172, 14.794, 22.432], [2.772, 2.654, 22.432], [6.168, 5.597, 22.432]]}, "structure_relaxed_by_DFT": {"cell_angstrom": [[6.792, 5.886, 0.0], [-4.255, 11.772, 0.0], [0.0, 0.0, 27.932]], "elements": ["Ta", "Ta", "Ta", "N", "N", "N", "N", "N", "N", "N", "N", "N", "Ta", "Ta", "Ta", "Ta", "Ta", "Ta", "Ta", "Ta", "Ta", "N", "N", "N", "N", "N", "N", "N", "N", "N", "Ta", "Ta", "Ta", "Ta", "Ta", "Ta", "Ta", "Ta", "Ta", "N", "N", "N", "N", "N", "N", "N", "N", "N", "Ta", "Ta", "Ta", "Ta", "Ta", "Ta", "Ta", "Ta", "Ta", "N", "N", "N", "N", "N", "N", "N", "N", "N", "Ta", "Ta", "Ta", "Ta", "Ta", "Ta", "Ta", "Ta", "Ta", "N", "N", "N", "N", "N", "N", "N", "N", "N", "Ta", "Ta", "Ta", "Ta", "Ta", "Ta", "Re", "Re", "Re", "Re", "Re", "Re", "Re", "Re", "Re", "Re", "Re", "Re", "Re", "Re", "Re", "Re", "Re", "Re", "Re", "Re", "Re", "Re", "Re", "Re", "Re", "Re", "Re", "Re", "Re", "Re", "Re", "Re", "Re", "Re", "Re", "Re", "Re", "Re", "Re", "Re", "Re", "Re", "Re", "Re", "Re", "Re", "Re", "Re", "Re", "Re", "Re", "Re", "Re", "Re", "Re", "Re", "Re", "Re", "Re", "Re", "Re", "Re", "Re", "Re"], "positions_angstrom": [[-0.297, 7.412, 13.694], [0.748, 13.069, 13.61], [5.788, 7.238, 13.723], [-2.984, 10.192, 13.576], [2.242, 4.204, 13.586], [2.923, 10.247, 13.741], [0.833, 14.813, 14.562], [-1.408, 3.326, 13.987], [-0.415, 9.333, 14.506], [-0.596, 11.6, 13.225], [4.569, 5.695, 13.159], [-1.449, 5.822, 13.326], [0.942, 10.12, 13.123], [1.821, 15.965, 13.099], [0.179, 4.33, 13.142], [3.39, 12.208, 13.102], [-2.536, 12.128, 13.132], [2.545, 6.166, 13.22], [-2.022, 9.158, 12.126], [3.1, 3.235, 12.093], [3.961, 9.16, 12.265], [0.81, 5.97, 11.841], [1.661, 11.835, 11.803], [6.764, 5.983, 11.824], [-0.242, 9.793, 11.308], [0.611, 15.674, 11.297], [-1.074, 3.901, 11.352], [3.92, 13.368, 11.357], [-2.032, 13.346, 11.367], [3.098, 7.49, 11.437], [1.024, 7.999, 11.151], [1.847, 13.882, 11.104], [0.153, 2.122, 11.136], [-1.255, 6.028, 11.141], [-0.407, 11.905, 11.1], [4.691, 6.031, 11.118], [-3.417, 10.803, 10.236], [1.69, 4.908, 10.243], [2.542, 10.788, 10.24], [-0.616, 7.573, 9.768], [0.229, 13.459, 9.768], [5.33, 7.573, 9.768], [-1.631, 11.439, 9.424], [3.47, 5.553, 9.424], [4.315, 11.439, 9.424], [2.493, 15.014, 9.424], [0.802, 3.241, 9.424], [1.648, 9.128, 9.424], [-2.7, 7.691, 9.216], [-1.855, 13.577, 9.216], [3.246, 7.691, 9.216], [-0.436, 9.653, 9.216], [0.409, 15.539, 9.216], [-1.282, 3.767, 9.216], [0.267, 6.555, 8.24], [1.113, 12.441, 8.24], [6.214, 6.555, 8.24], [-2.008, 9.183, 7.776], [3.093, 3.297, 7.776], [3.938, 9.183, 7.776], [2.9, 13.083, 7.514], [1.209, 1.311, 7.514], [2.055, 7.197, 7.514], [0.223, 10.76, 7.514], [5.324, 4.874, 7.514], [-0.622, 4.874, 7.514], [2.683, 15.224, 7.27], [0.992, 3.452, 7.27], [1.837, 9.338, 7.27], [-1.865, 11.279, 7.268], [3.236, 5.393, 7.268], [4.081, 11.279, 7.268], [-1.084, 8.114, 6.273], [-0.238, 14.0, 6.273], [4.863, 8.114, 6.273], [-3.497, 10.895, 5.946], [1.604, 5.009, 5.946], [2.45, 10.895, 5.946], [0.676, 8.833, 5.5], [1.521, 14.719, 5.5], [-0.17, 2.947, 5.5], [-2.049, 6.472, 5.503], [-1.203, 12.358, 5.503], [3.898, 6.472, 5.503], [2.627, 12.909, 5.502], [0.936, 1.137, 5.502], [1.782, 7.023, 5.502], [0.432, 11.007, 5.502], [5.533, 5.121, 5.502], [-0.413, 5.121, 5.502], [5.648, 6.938, 16.234], [2.323, 4.241, 15.661], [-0.373, 3.642, 15.824], [3.146, 6.912, 15.756], [0.653, 6.236, 15.8], [4.823, 11.852, 15.636], [3.856, 9.302, 15.381], [1.115, 8.918, 15.868], [-1.731, 8.547, 15.838], [2.169, 11.356, 15.492], [-0.59, 11.126, 15.595], [3.409, 16.649, 15.539], [2.535, 14.063, 15.728], [-0.335, 13.728, 15.93], [1.445, 1.604, 15.646], [5.028, 4.478, 15.904], [0.231, 2.292, 18.018], [3.588, 5.309, 17.9], [0.921, 4.845, 17.944], [4.267, 7.943, 18.082], [1.685, 7.419, 17.944], [-0.964, 7.067, 17.903], [5.023, 10.425, 17.838], [2.41, 10.027, 17.869], [-0.274, 9.679, 17.899], [3.184, 12.589, 17.777], [0.59, 12.153, 17.84], [-2.09, 11.905, 17.719], [3.837, 15.237, 17.936], [1.205, 14.765, 17.948], [2.768, 2.795, 18.022], [6.379, 5.49, 18.088], [5.79, 7.151, 20.175], [2.394, 4.208, 20.175], [-0.261, 3.84, 20.175], [3.135, 6.783, 20.175], [0.481, 6.415, 20.175], [4.619, 11.933, 20.175], [3.877, 9.358, 20.175], [1.223, 8.99, 20.175], [-1.432, 8.622, 20.175], [1.964, 11.566, 20.175], [-0.69, 11.198, 20.175], [3.447, 16.716, 20.175], [2.706, 14.141, 20.175], [0.051, 13.773, 20.175], [1.652, 1.633, 20.175], [5.048, 4.576, 20.175], [0.13, 2.246, 22.4], [3.526, 5.189, 22.4], [0.871, 4.821, 22.4], [4.267, 7.764, 22.4], [1.613, 7.396, 22.4], [-1.042, 7.028, 22.4], [5.009, 10.339, 22.4], [2.354, 9.971, 22.4], [-0.3, 9.603, 22.4], [3.096, 12.546, 22.4], [0.442, 12.179, 22.4], [-2.213, 11.811, 22.4], [3.838, 15.122, 22.4], [1.183, 14.754, 22.4], [2.784, 2.614, 22.4], [6.18, 5.557, 22.4]]}, "notes_on_the_results": {"warnings": ["The ceramic's top, from which the height is taken, is at its highest N, and 0.23 Å above the bare face's. Of the atoms in its outer 1 Å, 3 of 6 N have risen by 0.18 to 0.23 Å, 1 of 3 Ta has risen by 0.10 Å and 1 of 6 N has sunk by 0.34 Å. The rest have kept their heights within 0.1 Å."]}, "run_times": ["search of a film's placings with PET-MAD (154 atoms): 129 s on 16 vCPUs (Intel Xeon).", "r²SCAN+rVV10 relaxation of a slab, 5 runs (64 to 154 atoms): 35 to 1,493 s each on 16 vCPUs (AMD EPYC, Intel Xeon)."]}